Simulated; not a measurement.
{"material": "amorphous SiO₂/largely crystalline HfO₂ with an oxide layer of 75% In and 25% Lu", "family": "dipole layers between amorphous silica and largely crystalline hafnia", "design": {"dopant": "In", "codopant": "Lu", "share": 25}, "added_cations_1e14_per_cm2": {"In": 5.44, "Lu": 1.81}, "method": "Learned potentials made this structure. NEP89 quenched the two films, and PET-MAD relaxed them, and then, with every mass set to 25 u, melted the middle of the stack at 5000 K, held it at 3200 K for 4.5 ps, cooled it to 1400 K in 9 ps and then to 100 K, and relaxed it. r²SCAN at 500 eV (PAW, Γ point, dipole correction) then relaxed it for up to 12 steps, towards 0.12 eV/Å. Atoms tagged 0 stayed where the potentials put them, and those tagged 2 moved as one body. The undoped stacks' and crystalline oxides' values were calculated beforehand in the DFT code, with the same PAW files. A threshold shift is the vacuum step of a blank, which is the same stack with a layer of HfO₂, less this stack's.", "check_against_measurements": "This method missed its check: for six elements, differences between mean shifts were 0.32 V off, where 0.25 was allowed and predicting no change gives 0.44. That supports a large change's direction, and not its size. The other quantities are unchecked. No measured shift was compared for In. No measured shift was compared for Lu.", "limits": "There is no silicon channel, gate metal or fixed charge, and the layer was put at the interface by hand. The potentials have no explicit long-range electrostatics. PET-MAD's energies favour large dipoles more than r²SCAN's do, so it probably exaggerates differences between layers. The slab's free faces can set its gap. The melt's height is fixed by an assumed volume for each oxide, which the added thickness mostly repeats.", "note": "This is one small glass. Its step scatters from glass to glass by 0.6 to 1.2 V, depending on the layer, so only the mean of many is a prediction. A state's shares are as the DFT code divides it among the atoms, and another division would give other shares.", "zero_of_the_shifts": "The blank only adds HfO₂ to HfO₂, which should shift nothing, yet its vacuum step lies 0.26 ± 0.05 V from that of the stack with no layer, for an unknown cause. So the zero of these shifts is unsure by about that much, and those from the blank were mostly more negative than the measured ones. This layer's mean shift is negative from the blank and positive from the stack with no layer, so the calculation doesn't show which way it moves a threshold.", "threshold_shift_of_all_cells_V": {"mean": -0.205, "standard_error": 0.072, "cells": 127, "mean_from_the_stack_with_no_layer": 0.057}, "r2SCAN": {"vacuum_step_hafnia_less_silica_eV": -1.04, "slab_gap_eV": 3.002, "highest_filled_state_shares": {"O": 0.91, "Si": 0.0, "Hf": 0.02, "Lu": 0.03, "In": 0.04}, "lowest_empty_state_shares": {"O": 0.56, "Si": 0.05, "Hf": 0.03, "Lu": 0.02, "In": 0.34}, "threshold_shift_V": -0.531, "largest_force_left_eV_per_angstrom": 0.089, "dopants": {"In": {"effective_coordination_number": 4.66, "oxygen_bond_angstrom": 2.122, "share_of_its_oxygens_on_Si": 0.55, "share_of_its_oxygens_on_Hf": 0.5}, "Lu": {"effective_coordination_number": 5.34, "oxygen_bond_angstrom": 2.212, "share_of_its_oxygens_on_Si": 0.0, "share_of_its_oxygens_on_Hf": 0.7}}, "Si_O_Si_bridges": 41, "oxygens_on_one_Si": 14, "O_O_bonds": 0}, "structure_from_the_learned_potentials": {"cell_angstrom": [10.5, 10.5, 29.0], "elements": "O Si Si O O Si Si O O Si O O O O O O Si Si O O O O O Si O O O O O Si O O Si Si Si O O O O O Si O Si O O Si O Si O O O O O O Si Si Si O Si O Si O O O O O Si Si Si O O O O O O O Hf O O Hf Hf O Hf O Hf O O Hf O O O Hf O O Hf O Hf O O Hf O O O O Hf O O O Hf Hf O O O Hf O Hf O Hf O O O Hf O Hf O Hf O O O Hf O O Hf O O Hf O Hf O O O Hf O O Lu In O O O O O In O Lu In O O O In In O O In O", "tags": "01110110100100100000110011110000010110001101001101000110001101001101100012212112121121211212222111121122221221122221211121122112121112212211212211111111111111111111", "positions_angstrom": [[3.617, 1.126, 7.334], [0.793, 1.422, 11.263], [8.391, 0.839, 11.828], [8.231, 0.811, 10.23], [2.63, 7.328, 5.507], [4.744, 7.391, 12.954], [5.751, 1.883, 16.134], [6.095, 4.151, 5.744], [4.778, 5.832, 13.371], [1.507, 3.139, 6.13], [9.418, 0.23, 5.961], [1.37, 7.848, 9.726], [2.141, 4.634, 5.891], [0.182, 6.115, 5.953], [6.026, 2.776, 10.122], [10.441, 2.784, 5.797], [6.279, 2.517, 5.934], [1.749, 6.162, 6.283], [7.219, 9.412, 6.812], [8.988, 1.961, 7.884], [0.098, 8.128, 13.98], [7.153, 1.801, 12.326], [2.459, 2.173, 5.233], [8.832, 9.543, 6.913], [4.882, 3.145, 12.514], [3.763, 9.278, 10.072], [9.535, 7.575, 10.844], [1.957, 5.008, 12.8], [9.32, 8.074, 6.517], [2.61, 7.685, 8.603], [4.846, 8.746, 6.274], [6.202, 2.205, 7.533], [6.778, 5.261, 6.734], [0.775, 4.5, 11.781], [9.443, 6.507, 6.889], [1.295, 2.952, 11.517], [8.133, 10.014, 12.738], [1.699, 2.822, 7.725], [9.465, 6.393, 8.52], [7.808, 2.2, 5.482], [9.052, 5.116, 13.807], [5.227, 7.529, 11.36], [3.26, 8.761, 6.05], [9.804, 4.483, 12.492], [5.09, 1.649, 5.218], [9.194, 1.832, 6.259], [3.04, 1.467, 9.734], [3.411, 0.256, 10.733], [9.324, 9.931, 8.412], [0.609, 5.409, 10.451], [3.969, 6.852, 8.916], [2.619, 8.9, 7.528], [6.53, 4.688, 8.234], [0.264, 1.224, 9.745], [5.694, 2.134, 11.579], [3.077, 2.262, 8.361], [6.088, 8.315, 7.18], [6.265, 6.781, 6.69], [0.012, 6.831, 9.816], [1.996, 0.331, 11.593], [3.602, 1.123, 5.703], [4.794, 0.731, 11.475], [8.343, 5.433, 6.39], [1.749, 6.509, 7.891], [9.94, 1.254, 12.19], [8.08, 6.391, 13.462], [5.746, 3.326, 8.611], [9.343, 0.897, 9.052], [4.818, 7.974, 9.872], [5.972, 8.356, 8.813], [3.092, 10.142, 5.2], [4.138, 3.494, 8.461], [2.242, 9.873, 15.743], [0.267, 7.928, 21.776], [0.316, 9.679, 23.731], [1.327, 9.666, 20.072], [1.682, 9.677, 22.256], [4.144, 10.023, 19.114], [9.419, 1.657, 18.809], [6.931, 2.67, 22.275], [0.732, 7.74, 19.609], [5.519, 0.925, 21.786], [8.12, 6.3, 18.326], [4.392, 5.34, 18.859], [9.522, 4.421, 23.367], [2.23, 4.742, 17.75], [8.374, 9.675, 23.796], [8.732, 3.028, 17.577], [1.549, 2.716, 20.097], [8.042, 4.42, 21.988], [4.237, 2.925, 19.835], [6.93, 6.171, 22.274], [3.117, 9.675, 23.791], [8.376, 6.174, 23.796], [1.681, 2.676, 22.254], [6.466, 9.825, 20.128], [5.264, 8.298, 19.632], [3.329, 7.692, 18.702], [5.44, 6.008, 16.12], [6.934, 9.672, 22.27], [0.885, 8.414, 17.686], [1.675, 0.802, 17.858], [5.56, 2.67, 23.747], [5.515, 4.42, 21.788], [1.68, 6.177, 22.256], [2.797, 7.928, 21.972], [9.712, 4.849, 17.818], [8.045, 7.922, 21.983], [9.521, 7.923, 23.366], [5.919, 4.317, 19.667], [6.77, 6.11, 20.157], [5.516, 7.916, 21.788], [8.375, 2.67, 23.8], [9.523, 0.924, 23.365], [5.561, 6.169, 23.747], [0.745, 4.652, 16.36], [0.265, 4.426, 21.775], [5.32, 1.138, 19.635], [7.886, 9.196, 15.568], [3.239, 8.056, 13.183], [0.318, 2.676, 23.732], [2.693, 9.442, 17.673], [6.806, 2.526, 20.119], [4.264, 4.424, 23.369], [5.56, 9.673, 23.737], [2.714, 4.329, 19.593], [1.703, 6.056, 20.164], [2.799, 0.925, 21.97], [4.213, 8.442, 16.446], [4.264, 7.924, 23.369], [2.192, 6.283, 15.798], [10.268, 2.854, 16.349], [0.619, 1.064, 19.544], [2.795, 4.429, 21.972], [0.317, 6.174, 23.733], [3.725, 6.399, 17.121], [0.27, 0.93, 21.774], [4.265, 0.923, 23.367], [9.39, 7.324, 19.397], [7.207, 4.375, 18.105], [8.047, 0.923, 21.98], [3.413, 3.142, 13.926], [3.118, 2.676, 23.783], [3.118, 6.178, 23.788], [1.243, 1.303, 15.709], [1.671, 6.806, 13.857], [5.606, 8.388, 13.934], [8.467, 7.028, 16.571], [5.004, 3.156, 15.324], [6.389, 7.684, 18.168], [10.297, 5.509, 14.79], [3.985, 9.775, 14.593], [7.401, 2.095, 16.212], [9.929, 8.637, 15.95], [8.969, 8.088, 12.682], [8.011, 4.064, 14.469], [1.983, 3.417, 15.275], [9.955, 0.267, 15.333], [6.401, 7.926, 16.019], [7.952, 0.532, 14.798], [5.296, 1.63, 17.647], [3.042, 1.286, 14.1], [6.183, 4.897, 14.52], [5.669, 0.572, 15.149]]}, "structure_after_r2SCAN": {"cell_angstrom": [10.5, 10.5, 29.0], "elements": "O Si Si O O Si Si O O Si O O O O O O Si Si O O O O O Si O O O O O Si O O Si Si Si O O O O O Si O Si O O Si O Si O O O O O O Si Si Si O Si O Si O O O O O Si Si Si O O O O O O O Hf O O Hf Hf O Hf O Hf O O Hf O O O Hf O O Hf O Hf O O Hf O O O O Hf O O O Hf Hf O O O Hf O Hf O Hf O O O Hf O Hf O Hf O O O Hf O O Hf O O Hf O Hf O O O Hf O O Lu In O O O O O In O Lu In O O O In In O O In O", "tags": "01110110100100100000110011110000010110001101001101000110001101001101100012212112121121211212222111121122221221122221211121122112121112212211212211111111111111111111", "positions_angstrom": [[3.617, 1.126, 7.334], [0.773, 1.404, 11.255], [8.356, 0.852, 11.799], [8.207, 0.837, 10.205], [2.63, 7.328, 5.507], [4.667, 7.409, 12.89], [5.559, 1.97, 15.929], [6.095, 4.151, 5.744], [4.657, 5.853, 13.3], [1.507, 3.139, 6.13], [9.418, 0.23, 5.961], [1.386, 7.843, 9.723], [2.141, 4.634, 5.891], [0.182, 6.115, 5.953], [6.028, 2.761, 10.11], [10.441, 2.784, 5.797], [6.279, 2.517, 5.934], [1.749, 6.162, 6.283], [7.219, 9.412, 6.812], [8.988, 1.961, 7.884], [-0.033, 8.243, 13.892], [7.132, 1.824, 12.321], [2.459, 2.173, 5.233], [8.832, 9.543, 6.913], [4.838, 3.185, 12.455], [3.763, 9.287, 10.05], [9.563, 7.606, 10.783], [1.884, 5.037, 12.748], [9.32, 8.074, 6.517], [2.61, 7.685, 8.603], [4.846, 8.746, 6.274], [6.202, 2.205, 7.533], [6.778, 5.261, 6.734], [0.713, 4.49, 11.737], [9.443, 6.507, 6.889], [1.268, 2.942, 11.517], [8.036, 10.017, 12.664], [1.699, 2.822, 7.725], [9.465, 6.393, 8.52], [7.808, 2.2, 5.482], [8.944, 5.168, 13.669], [5.225, 7.526, 11.327], [3.26, 8.761, 6.05], [9.733, 4.445, 12.414], [5.09, 1.649, 5.218], [9.194, 1.832, 6.259], [3.045, 1.486, 9.74], [3.399, 0.258, 10.72], [9.324, 9.931, 8.412], [0.596, 5.393, 10.402], [3.969, 6.852, 8.916], [2.619, 8.9, 7.528], [6.53, 4.688, 8.234], [0.257, 1.234, 9.73], [5.664, 2.152, 11.574], [3.077, 2.262, 8.361], [6.088, 8.315, 7.18], [6.265, 6.781, 6.69], [0.026, 6.828, 9.784], [1.961, 0.289, 11.538], [3.602, 1.123, 5.703], [4.779, 0.73, 11.474], [8.343, 5.433, 6.39], [1.749, 6.509, 7.891], [9.912, 1.235, 12.166], [7.988, 6.411, 13.226], [5.746, 3.326, 8.611], [9.336, 0.898, 9.047], [4.81, 7.982, 9.855], [5.972, 8.356, 8.813], [3.092, 10.142, 5.2], [4.138, 3.494, 8.461], [2.168, 10.051, 15.533], [0.112, 8.006, 21.552], [0.161, 9.757, 23.507], [1.165, 9.773, 19.844], [1.526, 9.756, 22.032], [3.954, 10.13, 18.943], [9.255, 1.806, 18.606], [6.775, 2.749, 22.051], [0.638, 7.843, 19.371], [5.364, 1.004, 21.562], [7.976, 6.374, 18.123], [4.227, 5.524, 18.79], [9.367, 4.5, 23.143], [2.111, 4.844, 17.579], [8.219, 9.753, 23.572], [8.573, 3.14, 17.343], [1.404, 2.793, 19.877], [7.887, 4.499, 21.764], [4.1, 3.015, 19.592], [6.775, 6.25, 22.05], [2.962, 9.754, 23.567], [8.221, 6.253, 23.572], [1.526, 2.755, 22.03], [6.291, 9.902, 19.903], [5.04, 8.418, 19.458], [3.03, 7.826, 18.53], [5.246, 6.109, 16.004], [6.778, 9.751, 22.046], [0.717, 8.578, 17.447], [1.483, 0.935, 17.638], [5.405, 2.749, 23.523], [5.36, 4.498, 21.564], [1.525, 6.256, 22.032], [2.641, 8.006, 21.748], [9.562, 4.948, 17.63], [7.89, 8.001, 21.759], [9.365, 8.002, 23.142], [5.781, 4.404, 19.435], [6.742, 6.115, 19.946], [5.361, 7.994, 21.564], [8.22, 2.749, 23.576], [9.367, 1.002, 23.141], [5.406, 6.247, 23.523], [0.617, 4.751, 16.2], [0.11, 4.504, 21.551], [5.173, 1.225, 19.415], [7.652, 9.465, 15.818], [3.165, 8.102, 13.049], [0.162, 2.755, 23.508], [2.52, 9.6, 17.47], [6.657, 2.606, 19.885], [4.108, 4.503, 23.145], [5.405, 9.751, 23.514], [2.57, 4.415, 19.42], [1.535, 6.13, 19.958], [2.644, 1.003, 21.746], [4.05, 8.552, 16.319], [4.109, 8.002, 23.145], [2.033, 6.406, 15.67], [10.096, 2.975, 16.104], [0.438, 1.17, 19.33], [2.64, 4.508, 21.748], [0.161, 6.253, 23.509], [3.552, 6.504, 17.002], [0.115, 1.009, 21.55], [4.11, 1.002, 23.143], [9.291, 7.459, 19.072], [7.022, 4.463, 17.836], [7.892, 1.001, 21.756], [3.234, 3.321, 13.733], [2.963, 2.754, 23.559], [2.963, 6.256, 23.564], [1.079, 1.423, 15.464], [1.543, 6.927, 13.741], [5.519, 8.435, 13.846], [8.203, 7.066, 16.312], [4.821, 3.272, 15.201], [6.17, 7.726, 18.051], [10.195, 5.625, 14.622], [3.868, 9.877, 14.395], [7.201, 2.195, 16.035], [9.697, 8.729, 15.856], [8.888, 8.124, 12.564], [7.914, 4.16, 14.408], [1.879, 3.525, 15.171], [9.796, 0.318, 15.151], [6.213, 8.055, 15.93], [7.786, 0.61, 14.69], [5.082, 1.643, 17.418], [2.825, 1.469, 13.854], [6.061, 4.943, 14.502], [5.492, 0.704, 14.887]]}, "run_times": ["melt and quench of 2 cells with the learned potential PET-MAD, 64 runs (164 atoms): 2,206 to 5,253 s each on 4 vCPUs (AMD EPYC, Intel Xeon).", "r²SCAN relaxation, 128 runs (164 atoms): 121 to 874 s each on 16 vCPUs (AMD EPYC, Intel Xeon).", "HSE06 single point, 4 runs (164 atoms): 380 to 559 s each on 16 vCPUs (AMD EPYC)."]}